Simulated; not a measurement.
{"case": "H as an interstitial at the interface of NiSi₂(110) on Si(110)", "method": "The results below are calculated by density functional theory, and not measured. Each follows the name of its functional. The learned potential PET-MAD relaxed 204 starting structures. From its lowest, the roomiest holes and displacements of the best, r²SCAN in our DFT code (PAW, 500 eV, Gaussian smearing of 0.1 eV) relaxed 28 to 0.02 eV/Å on a shifted 3×3 k-mesh, and gave the listed sites' values on 6×5. The slab has a dipole correction. Its two ends are held, at the distance that PET-MAD's relaxation or else the clean cell gave, unless r²SCAN's stress across it was over 0.3 GPa and so reset that. HSE06, also in our DFT code, ran on the whole cell at r²SCAN's structures. Its value is its difference from r²SCAN on 4×3, added to r²SCAN's. Taking that on 3×3 instead moves the energies and shifts that are given by up to 0.02 eV. For 4 of HSE06's sites our DFT code warned that a state with a gap or unpaired electrons might lie lower, which wasn't pursued. Band edges are the bulk crystal's in the same functional, placed in the cell by the potential at its atoms. For the lower density, only each region's lowest site, and any undistorted rival of a distorted one, were relaxed again by r²SCAN in a wider cell, with spin where they had it and values on 3×3. The meshes leave a change of under about 0.03 eV between the densities unresolved. A site has spin only where a moment is given. Nothing has spin–orbit coupling.", "check_against_measurements": "This method failed its check against measurements: r²SCAN missed 14 segregation and partition energies at silicides and germanides by 0.46 eV (root mean square), against 0.28 eV for guessing zero, though nearly all of those rest on one study each and about half weren't at equilibrium. Its shifts at the lowest site missed 22 measured changes in the effective barrier, mostly at unknown densities of dopant, by 0.26 eV, against 0.29 eV for guessing no change, and had the right sign for only 11 of the 15 that were 0.1 eV or more. No measurement tested the segregation energy from the semiconductor's interior, which site is lowest, the barriers themselves, or any value in HSE06 or at the lower density.", "numerical_checks": "In 24 cases at contacts, r²SCAN single points in VASP came within 0.08 eV of our DFT code's for one segregation energy each and any shift, and a finer k-mesh moved those by up to 0.04 eV. A longer search found no lower site for that energy but for a form of Se in Si that only a dense sheet can take. A slab thinner by a fifth moved four dopants' energies at one contact by up to 0.07 eV from the semiconductor's interior and 0.13 eV from the metal's.", "limits": "This is one ordered interface at 0 K, with one dopant atom in each cell. It has no steps, dislocations, vacancies, clusters or second phases, which can dominate a real sample, and nothing tests whether so much of the dopant would dissolve.", "interface": "Calculated figures here are r²SCAN's, unless another method is named. NiSi₂ (fluorite type, space group Fm-3m, with a = 5.39 Å before straining) is laid with its (110) face on Si(110), and its [0 0 1] direction along the semiconductor's [0 0 1]. The semiconductor has r²SCAN's own lattice, and the contact is strained to fit it, by +1.1% both along that direction and across it. That leaves it under a mean tension of 2.0 GPa, which a relaxed film lacks. That stress lowers a dopant's energy inside the contact by about 0.06 eV for each 5 Å³ that it adds, and does the opposite for one that shrinks the crystal. The Si ends in a plane of 6 Si. The next plane has 6 Si and 3 Ni, and the one over it 6 Si and 3 Ni. The bonds from the semiconductor to the contact, up to 1.2 times the sum of the covalent radii, are 6 Si–Si of 2.37 to 2.61 Å and 3 Si–Ni of 2.37 Å. The slab has 29 Å of the semiconductor under 15 Å of the contact. The contact's far face is held on the strained crystal's sites, and is bare. Hydrogen closes every bond of the semiconductor's far face. The learned potential PET-MAD searched over where each crystal ends and how the two lie, with single atoms of Ni and Si added or removed, and r²SCAN relaxed 10 of its lowest structures. The lowest of those was taken. Short anneals with that potential then found no lower arrangement of the same atoms. The search may have missed a lower structure, and kept only abrupt ones, so any mixing or further reaction of the two crystals is left out. The structure wasn't compared with a measured one.", "definitions": "The segregation energy is that of the cell with H on the lowest site found at the interface, less that with it on the lowest found in one side's interior, both as an interstitial. It is negative where the dopant prefers the interface, which reaches from about 3.9 Å under the boundary to 3.8 Å over it. The boundary is the height at which Si, below, meets NiSi₂. The energies in sites count from that lowest site at the interface. Every cell is neutral and has one dopant, so in an interior too the dopants form a sheet. Its carriers can pass to the other side, 1 to 2 nm away, so that reference isn't a bulk crystal's at a set Fermi level. The shift is the doped cell's barrier for electrons less the clean cell's, from the electrostatic potential at the deep atoms of each side, so that it includes any band bending in the first 1 to 2 nm. The barrier for holes changes by as much the other way. A barrier lies between the Fermi level and a band edge of bulk Si, and is negative where the Fermi level is in that band. H was also tried in place of Ni or Si, with DFT only where the potential put that near the lowest. Sites that replace different atoms are compared at the chemical potentials that the crystals Si and NiSi₂ set.", "warnings": ["Some of these results are doubtful; see the notes after them."], "dopant_density_in_1e14_per_cm2": 1.59, "segregation_energy_eV": {"from the interior of Si": {"r2SCAN": -1.14, "HSE06": -1.24}, "from the interior of NiSi₂": {"r2SCAN": -1.3, "HSE06": -1.11}}, "electron_barrier_shift_eV": {"r2SCAN": -0.04, "HSE06": -0.04}, "lowest_site_at_the_interface": {"relaxed_in": "r2SCAN", "place": "the interface", "sort": "as an interstitial", "height_over_the_boundary_A": 0.0, "neighbours": "1 Ni at 1.55 Å"}, "partition_energy_eV": {"inside NiSi₂ less inside Si": {"r2SCAN": 0.16, "HSE06": -0.13}}, "barriers_eV": {"r2SCAN": {"clean": {"for electrons": 0.33, "for holes": 0.45}, "doped": {"for electrons": 0.29, "for holes": 0.49}}, "HSE06": {"clean": {"for electrons": 0.46, "for holes": 0.69}, "doped": {"for electrons": 0.42, "for holes": 0.73}}}, "at_a_lower_density_in_r2SCAN": {"dopant_density_in_1e14_per_cm2": 0.8, "segregation_energy_eV": {"from the interior of Si": -1.14, "from the interior of NiSi₂": -1.22}, "electron_barrier_shift_eV": -0.02, "neighbours_at_the_interface": "1 Ni at 1.55 Å"}, "over_all_sorts_of_site_in_r2SCAN": {"lowest_sort": {"at the interface": "in place of Si", "inside Si": "as an interstitial", "inside NiSi₂": "in place of Si"}, "segregation_energy_eV": {"from the interior of Si": -1.23, "from the interior of NiSi₂": -0.41}, "electron_barrier_shift_eV": 0.05}, "sites": [{"relaxed_in": "r2SCAN", "place": "the interior of Si", "sort": "as an interstitial", "height_over_the_boundary_A": -16.4, "neighbours": "2 Si at 1.60 Å", "counts_as_the_interface": false, "energy_eV": {"r2SCAN": 1.2}, "raises_the_upper_ends_levels_against_the_lowers_by_eV": {"r2SCAN": 0.32}}, {"relaxed_in": "r2SCAN", "place": "the interior of Si", "sort": "as an interstitial", "height_over_the_boundary_A": -13.5, "neighbours": "2 Si at 1.62 Å", "counts_as_the_interface": false, "energy_eV": {"r2SCAN": 1.14, "HSE06": 1.24}, "raises_the_upper_ends_levels_against_the_lowers_by_eV": {"r2SCAN": 0.3}}, {"relaxed_in": "r2SCAN", "place": "the interface", "sort": "as an interstitial", "height_over_the_boundary_A": -2.1, "neighbours": "1 Si at 1.59 Å", "counts_as_the_interface": true, "energy_eV": {"r2SCAN": 0.46}, "electron_barrier_shift_eV": {"r2SCAN": 0.0}}, {"relaxed_in": "r2SCAN", "place": "the interface", "sort": "as an interstitial", "height_over_the_boundary_A": -2.1, "neighbours": "2 Si at 1.53 to 1.75 Å", "counts_as_the_interface": true, "energy_eV": {"r2SCAN": 0.44}, "electron_barrier_shift_eV": {"r2SCAN": -0.09}}, {"relaxed_in": "r2SCAN", "place": "the interface", "sort": "as an interstitial", "height_over_the_boundary_A": -0.5, "neighbours": "1 Ni at 1.51 Å", "counts_as_the_interface": true, "energy_eV": {"r2SCAN": 0.11, "HSE06": 0.11}, "electron_barrier_shift_eV": {"r2SCAN": -0.03, "HSE06": -0.03}}, {"relaxed_in": "r2SCAN", "place": "the interface", "sort": "in place of Si", "height_over_the_boundary_A": -0.2, "neighbours": "1 Ni at 1.50 Å", "replaces_atom": 93, "moved_off_that_site_A": 2.2, "counts_as_the_interface": true, "energy_eV": {"r2SCAN": -0.09, "HSE06": -0.19}, "electron_barrier_shift_eV": {"r2SCAN": 0.05, "HSE06": 0.05}}, {"relaxed_in": "r2SCAN", "place": "the interface", "sort": "as an interstitial", "height_over_the_boundary_A": 0.0, "neighbours": "1 Ni at 1.55 Å", "counts_as_the_interface": true, "energy_eV": {"r2SCAN": 0.0, "HSE06": 0.0}, "electron_barrier_shift_eV": {"r2SCAN": -0.04, "HSE06": -0.04}}, {"relaxed_in": "r2SCAN", "place": "the first atomic layer of NiSi₂", "sort": "in place of Si", "height_over_the_boundary_A": 1.5, "neighbours": "1 Ni at 1.57 Å and 1 Si at 1.69 Å", "replaces_atom": 93, "moved_off_that_site_A": 1.1, "counts_as_the_interface": true, "energy_eV": {"r2SCAN": -0.07}, "electron_barrier_shift_eV": {"r2SCAN": 0.09}}, {"relaxed_in": "r2SCAN", "place": "the interior of NiSi₂", "sort": "in place of Si", "height_over_the_boundary_A": 8.2, "neighbours": "1 Ni at 1.60 Å and 1 Si at 1.68 Å", "replaces_atom": 135, "moved_off_that_site_A": 1.1, "counts_as_the_interface": false, "energy_eV": {"r2SCAN": 0.4}}, {"relaxed_in": "r2SCAN", "place": "the interior of NiSi₂", "sort": "in place of Si", "height_over_the_boundary_A": 8.8, "neighbours": "1 Ni at 1.58 Å and 1 Si at 1.69 Å", "replaces_atom": 135, "moved_off_that_site_A": 1.1, "counts_as_the_interface": false, "energy_eV": {"r2SCAN": 0.32}}, {"relaxed_in": "r2SCAN", "place": "the interior of NiSi₂", "sort": "as an interstitial", "height_over_the_boundary_A": 10.1, "neighbours": "1 Si at 1.69 Å", "counts_as_the_interface": false, "energy_eV": {"r2SCAN": 1.3, "HSE06": 1.11}}, {"relaxed_in": "r2SCAN", "place": "the interior of NiSi₂", "sort": "as an interstitial", "height_over_the_boundary_A": 11.0, "neighbours": "1 Ni at 1.56 Å and 2 Si at 1.66 to 1.69 Å", "counts_as_the_interface": false, "energy_eV": {"r2SCAN": 1.31}}], "change_in_an_electrons_potential_energy": {"about": "In r²SCAN, with the dopant on that lowest site: the median over the other atoms in slices of 4 Å, against the deep atoms of Si.", "height_over_the_boundary_A": [-29, -25, -21, -17, -14, -10, -6, -2, 2, 6, 9, 13, 16], "eV": [0.0, 0.0, 0.0, 0.0, 0.0, 0.0, 0.0, 0.0, -0.02, 0.02, 0.04, 0.04, 0.04]}, "structures": {"about": "Cartesian positions in Å, both relaxed in r²SCAN. The doped one has the lowest site at the interface, and began from PET-MAD's relaxed structure. Atoms count from 1.", "cell": [[3.8496, 5.4442, 0.0], [-7.6993, 5.4442, 0.0], [0.0, 0.0, 60.1069]], "boundary_z": 37.58, "held_atoms": [1, 2, 3, 4, 13, 14, 15, 16, 25, 26, 27, 28, 37, 38, 39, 40, 41, 42, 142, 143, 144, 145, 146, 147, 160, 161, 162, 163, 164, 165, 178, 179, 180, 181, 182, 183], "clean": ["Si -1.930 8.170 7.656", "Si -3.856 4.066 7.655", "Si -3.855 5.438 9.564", "Si -1.930 6.798 9.565", "Si -1.926 8.160 11.488", "Si -3.850 4.078 11.488", "Si -3.847 5.438 13.412", "Si -1.922 6.801 13.412", "Si -1.918 8.161 15.338", "Si -3.843 4.079 15.338", "Si -3.839 5.440 17.263", "Si -1.914 6.802 17.264", "Si 1.919 2.726 7.656", "Si -3.855 9.510 7.656", "Si 3.844 5.438 9.565", "Si -5.780 6.798 9.564", "Si 1.924 2.716 11.488", "Si -3.850 9.522 11.488", "Si 3.852 5.438 13.412", "Si -5.771 6.801 13.412", "Si 1.932 2.717 15.338", "Si -3.843 9.523 15.338", "Si 3.860 5.440 17.263", "Si -5.764 6.802 17.264", "Si -1.930 2.726 7.655", "Si -0.006 4.066 7.656", "Si -0.006 5.438 9.565", "Si 1.919 6.797 9.564", "Si -1.926 2.715 11.487", "Si -0.001 4.077 11.488", "Si 0.003 5.438 13.412", "Si 1.928 6.801 13.412", "Si -1.918 2.717 15.337", "Si 0.007 4.079 15.338", "Si 0.011 5.440 17.263", "Si 1.936 6.802 17.263", "H -1.930 7.302 6.440", "H -3.857 4.933 6.439", "H -5.780 7.303 6.439", "H -3.855 10.377 6.439", "H -1.929 1.858 6.439", "H -0.006 4.934 6.439", "Si -1.910 8.162 19.189", "Si -3.835 4.080 19.189", "Si -3.831 5.441 21.114", "Si -1.906 6.803 21.115", "Si -1.902 8.164 23.040", "Si -3.827 4.082 23.039", "Si -3.823 5.442 24.963", "Si -1.898 6.805 24.966", "Si -1.895 8.165 26.892", "Si -3.819 4.083 26.888", "Si -3.815 5.444 28.812", "Si -1.890 6.806 28.819", "Si -1.886 8.167 30.746", "Si -3.811 4.084 30.735", "Si 1.939 2.718 19.189", "Si -3.835 9.525 19.189", "Si 3.868 5.441 21.114", "Si -5.756 6.803 21.115", "Si 1.947 2.720 23.040", "Si -3.827 9.526 23.039", "Si 3.876 5.442 24.964", "Si -5.748 6.805 24.966", "Si 1.955 2.721 26.892", "Si -3.819 9.527 26.888", "Si 3.884 5.444 28.812", "Si -5.740 6.806 28.819", "Si 1.963 2.723 30.746", "Si -3.811 9.528 30.735", "Si -1.910 2.718 19.189", "Si 0.015 4.080 19.189", "Si 0.019 5.441 21.114", "Si 1.944 6.803 21.115", "Si -1.902 2.720 23.040", "Si 0.023 4.082 23.039", "Si 0.026 5.442 24.964", "Si 1.951 6.805 24.966", "Si -1.895 2.721 26.892", "Si 0.030 4.083 26.888", "Si 0.034 5.444 28.812", "Si 1.959 6.806 28.819", "Si -1.886 2.723 30.746", "Si 0.039 4.084 30.735", "Si -3.807 5.452 32.651", "Si -1.882 6.806 32.673", "Si -1.878 8.170 34.596", "Si -3.802 4.075 34.555", "Si -3.806 5.462 36.470", "Si -1.880 6.888 36.571", "Si -3.816 4.119 38.434", "Ni -1.894 8.180 38.553", "Si -3.820 6.965 38.587", "Ni -3.821 5.501 40.384", "Si -5.748 4.171 40.319", "Si -5.744 6.857 40.415", "Ni -1.900 8.260 42.276", "Si -3.824 6.905 42.245", "Si -3.822 9.593 42.256", "Si 3.893 5.452 32.651", "Si -5.732 6.806 32.673", "Si 1.972 2.726 34.596", "Si -3.802 9.519 34.555", "Si 0.044 0.018 36.470", "Si -5.730 6.888 36.571", "Si -3.816 9.563 38.434", "Ni 1.956 2.736 38.553", "Si 0.030 1.521 38.587", "Ni 0.028 0.057 40.383", "Si 1.951 4.171 40.319", "Si -1.894 1.413 40.415", "Ni 1.950 2.816 42.276", "Si 0.026 1.461 42.245", "Si 0.027 4.149 42.256", "Si 0.043 5.452 32.651", "Si 1.968 6.806 32.673", "Si -1.878 2.726 34.596", "Si 0.047 4.075 34.555", "Si 0.044 5.462 36.470", "Si -1.880 1.443 36.571", "Si 0.034 4.119 38.434", "Ni -1.894 2.736 38.553", "Si 0.030 6.965 38.587", "Ni 0.028 5.501 40.384", "Si -1.898 4.171 40.319", "Si -1.894 6.857 40.415", "Ni -1.900 2.816 42.276", "Si 0.026 6.905 42.245", "Si -3.822 4.149 42.256", "Ni 0.026 5.546 44.134", "Si -1.899 4.193 44.146", "Si -1.896 6.887 44.160", "Ni -1.894 2.823 46.050", "Si 0.030 6.910 46.032", "Si -3.815 4.171 46.030", "Ni 0.039 5.539 47.912", "Si -1.888 4.186 47.941", "Si -1.884 6.889 47.935", "Ni -1.880 2.807 49.835", "Si 0.043 6.892 49.826", "Si -3.804 4.172 49.820", "Ni 0.048 5.527 51.719", "Si -1.877 4.179 51.719", "Si -1.877 6.875 51.719", "Ni -1.876 2.805 53.607", "Si 0.049 6.901 53.607", "Si -3.801 4.153 53.607", "Ni 0.026 0.102 44.134", "Si 1.950 4.193 44.146", "Si -1.896 1.443 44.160", "Ni 1.956 2.823 46.050", "Si 0.030 1.466 46.032", "Si 0.034 4.171 46.030", "Ni 0.039 0.095 47.912", "Si 1.962 4.186 47.941", "Si -1.884 1.445 47.935", "Ni 1.969 2.807 49.835", "Si 0.043 1.447 49.826", "Si 0.045 4.173 49.820", "Ni 0.048 0.083 51.719", "Si 1.972 4.179 51.719", "Si -1.877 1.431 51.719", "Ni 1.974 2.805 53.607", "Si 0.049 1.457 53.607", "Si 0.049 4.153 53.607", "Ni -3.823 5.546 44.134", "Si -5.749 4.193 44.146", "Si -5.745 6.887 44.160", "Ni -1.894 8.267 46.050", "Si -3.820 6.910 46.032", "Si -3.815 9.616 46.030", "Ni -3.811 5.539 47.912", "Si -5.737 4.186 47.941", "Si -5.733 6.889 47.935", "Ni -1.880 8.252 49.835", "Si -3.806 6.892 49.826", "Si -3.804 9.617 49.820", "Ni -3.802 5.527 51.719", "Si -5.727 4.179 51.719", "Si -5.727 6.875 51.719", "Ni -1.876 8.249 53.607", "Si -3.801 6.901 53.607", "Si -3.801 9.598 53.607"], "doped": ["Si -1.930 8.170 7.653", "Si -3.856 4.066 7.652", "Si -3.855 5.438 9.561", "Si -1.930 6.798 9.562", "Si -1.933 8.162 11.483", "Si -3.858 4.078 11.483", "Si -3.860 5.441 13.406", "Si -1.935 6.802 13.407", "Si -1.937 8.165 15.330", "Si -3.862 4.082 15.330", "Si -3.864 5.445 17.253", "Si -1.939 6.806 17.255", "Si 1.919 2.726 7.653", "Si -3.855 9.510 7.653", "Si 3.844 5.438 9.562", "Si -5.780 6.798 9.561", "Si 1.917 2.717 11.483", "Si -3.858 9.522 11.484", "Si 3.839 5.441 13.406", "Si -5.784 6.802 13.406", "Si 1.913 2.721 15.330", "Si -3.862 9.526 15.330", "Si 3.835 5.445 17.254", "Si -5.788 6.806 17.255", "Si -1.930 2.726 7.652", "Si -0.006 4.066 7.653", "Si -0.006 5.438 9.562", "Si 1.919 6.797 9.561", "Si -1.933 2.717 11.482", "Si -0.008 4.077 11.484", "Si -0.010 5.441 13.406", "Si 1.915 6.802 13.406", "Si -1.937 2.721 15.330", "Si -0.012 4.082 15.330", "Si -0.014 5.445 17.254", "Si 1.911 6.806 17.255", "H -1.930 7.302 6.437", "H -3.857 4.933 6.436", "H -5.780 7.303 6.436", "H -3.855 10.377 6.436", "H -1.929 1.858 6.436", "H -0.006 4.934 6.436", "Si -1.941 8.169 19.178", "Si -3.866 4.086 19.178", "Si -3.868 5.448 21.101", "Si -1.943 6.810 21.103", "Si -1.945 8.172 23.027", "Si -3.869 4.089 23.026", "Si -3.872 5.452 24.949", "Si -1.947 6.813 24.952", "Si -1.949 8.176 26.877", "Si -3.873 4.093 26.873", "Si -3.875 5.456 28.794", "Si -1.950 6.817 28.803", "Si -1.953 8.182 30.727", "Si -3.876 4.096 30.716", "Si 1.909 2.724 19.178", "Si -3.866 9.530 19.178", "Si 3.832 5.448 21.102", "Si -5.792 6.810 21.103", "Si 1.905 2.728 23.027", "Si -3.869 9.534 23.026", "Si 3.828 5.452 24.949", "Si -5.796 6.814 24.952", "Si 1.901 2.732 26.877", "Si -3.873 9.538 26.873", "Si 3.824 5.457 28.795", "Si -5.799 6.817 28.802", "Si 1.899 2.736 30.728", "Si -3.876 9.542 30.717", "Si -1.941 2.724 19.179", "Si -0.016 4.086 19.179", "Si -0.018 5.448 21.102", "Si 1.907 6.810 21.104", "Si -1.945 2.728 23.028", "Si -0.020 4.089 23.027", "Si -0.022 5.452 24.950", "Si 1.903 6.813 24.954", "Si -1.949 2.732 26.880", "Si -0.024 4.093 26.875", "Si -0.026 5.455 28.798", "Si 1.899 6.817 28.807", "Si -1.952 2.735 30.734", "Si -0.026 4.095 30.721", "Si -3.876 5.463 32.631", "Si -1.953 6.818 32.651", "Si -1.951 8.182 34.571", "Si -3.878 4.086 34.536", "Si -3.923 5.533 36.405", "Si -1.956 6.902 36.546", "Si -3.899 4.175 38.392", "Ni -1.882 8.195 38.538", "Si -3.800 6.964 38.570", "Ni -3.798 5.477 40.355", "Si -5.766 4.177 40.338", "Si -5.729 6.851 40.408", "Ni -1.891 8.255 42.273", "Si -3.809 6.891 42.237", "Si -3.813 9.599 42.251", "Si 3.824 5.468 32.633", "Si -5.800 6.820 32.654", "Si 1.892 2.758 34.564", "Si -3.871 9.534 34.534", "Si -0.008 0.027 36.452", "Si -5.814 6.941 36.541", "Si -3.815 9.576 38.421", "Ni 1.976 2.735 38.551", "Si 0.041 1.530 38.567", "Ni 0.018 0.085 40.376", "Si 1.973 4.168 40.328", "Si -1.896 1.438 40.402", "Ni 1.973 2.803 42.275", "Si 0.046 1.459 42.256", "Si 0.052 4.144 42.262", "Si -0.031 5.465 32.635", "Si 1.895 6.818 32.663", "Si -1.951 2.733 34.591", "Si -0.035 4.095 34.543", "Si -0.032 5.472 36.470", "Si -1.935 1.410 36.546", "Si 0.084 4.129 38.441", "Ni -1.895 2.787 38.502", "Si 0.027 6.959 38.603", "Ni 0.048 5.503 40.393", "Si -1.869 4.164 40.369", "Si -1.883 6.862 40.406", "Ni -1.877 2.806 42.285", "Si 0.040 6.905 42.256", "Si -3.806 4.141 42.251", "Ni 0.041 5.538 44.137", "Si -1.885 4.189 44.151", "Si -1.883 6.881 44.161", "Ni -1.880 2.817 46.050", "Si 0.043 6.904 46.035", "Si -3.805 4.165 46.027", "Ni 0.049 5.534 47.914", "Si -1.878 4.181 47.942", "Si -1.875 6.884 47.936", "Ni -1.875 2.806 49.836", "Si 0.049 6.889 49.826", "Si -3.799 4.170 49.821", "Ni 0.048 5.527 51.719", "Si -1.877 4.179 51.719", "Si -1.877 6.875 51.719", "Ni -1.876 2.805 53.607", "Si 0.049 6.901 53.607", "Si -3.801 4.153 53.607", "Ni 0.043 0.091 44.138", "Si 1.966 4.185 44.149", "Si -1.879 1.434 44.163", "Ni 1.969 2.817 46.051", "Si 0.044 1.461 46.032", "Si 0.047 4.166 46.032", "Ni 0.048 0.092 47.912", "Si 1.972 4.181 47.941", "Si -1.875 1.442 47.937", "Ni 1.976 2.806 49.836", "Si 0.049 1.445 49.826", "Si 0.051 4.170 49.822", "Ni 0.048 0.083 51.719", "Si 1.972 4.179 51.719", "Si -1.877 1.431 51.719", "Ni 1.974 2.805 53.607", "Si 0.049 1.457 53.607", "Si 0.049 4.153 53.607", "Ni -3.811 5.537 44.127", "Si -5.737 4.184 44.149", "Si -5.733 6.880 44.163", "Ni -1.881 8.259 46.052", "Si -3.808 6.903 46.029", "Si -3.802 9.609 46.033", "Ni -3.801 5.533 47.909", "Si -5.729 4.181 47.941", "Si -5.724 6.885 47.937", "Ni -1.875 8.250 49.835", "Si -3.801 6.888 49.825", "Si -3.799 9.615 49.821", "Ni -3.802 5.527 51.719", "Si -5.727 4.179 51.719", "Si -5.727 6.875 51.719", "Ni -1.876 8.249 53.607", "Si -3.801 6.901 53.607", "Si -3.801 9.598 53.607", "H -2.407 3.892 37.547"]}, "notes_on_the_results": {"warnings": ["Inside NiSi₂, r²SCAN puts H 0.98 eV lower in place of Si, so the main value from there isn't counted from its lowest site."]}, "run_times": ["r²SCAN relaxation in our DFT code, 30 runs (183 to 184 atoms): 166 to 971 s each on 16 vCPUs (AMD EPYC, Intel Xeon).", "search of the dopant's sites with the learned potential PET-MAD (183 atoms): 840 s on 16 vCPUs (AMD EPYC).", "r²SCAN single point in our DFT code, 28 runs (2 to 184 atoms): 3 to 573 s each on 16 vCPUs (AMD EPYC).", "run in our DFT code that needed a larger machine (184 atoms): 1,537 s on 16 vCPUs (AMD EPYC).", "r²SCAN relaxation in our DFT code, 6 runs (184 to 367 atoms): 145 to 856 s each on 32 vCPUs (AMD EPYC).", "HSE06 single point in our DFT code, 12 runs (183 to 184 atoms): 322 to 497 s each on 32 vCPUs (AMD EPYC).", "HSE06 single point in our DFT code (2 atoms): 7 s on 16 vCPUs (AMD EPYC).", "r²SCAN single point in our DFT code, 4 runs (366 to 367 atoms): 187 to 581 s each on 32 vCPUs (AMD EPYC).", "r²SCAN band edges of a bulk crystal in our DFT code, 2 runs (2 atoms): 5 s each on 16 vCPUs (AMD EPYC).", "HSE06 band edges of a bulk crystal in our DFT code (2 atoms): 7 s on 16 vCPUs (AMD EPYC)."]}